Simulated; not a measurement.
{"formula": "Y2AcIn3Te6", "space_group": "C2/m", "property": "orbital make-up of the electronic states", "method": {"name": "r²SCAN+rVV10, with Löwdin's projections of the states", "program": "our DFT code", "known_error": "In our tests on 61 crystals, our DFT code and VASP agreed within 0.05 eV on a centre and 1 point on a share nine times in ten, but another choice of orbitals often changes a share by 10 to 60% of itself, and typically moves a centre by 0.1 eV, or by 0.3 for an early metal's d and 0.7 for a metal's p."}, "notes": ["Our DFT code projects the states on free atoms' orbitals, made orthogonal by Löwdin's method, and our own script averages over energy, so counts and shares are approximate.", "A shell's centre is the mean energy of the middle 80% of its filled states, over all its element's atoms, and its marks are the means around their 10% and 90% points. Its count includes its share of the bonds, so a formally empty shell has one too.", "The shares of the highest filled and the lowest empty state are means over any states that are degenerate with them. Those within 0.3 eV can differ, since a flatter band nearby can outweigh that state.", "The rest of the states lies in shells that aren't named, such as most elements' outer s, or in no orbital, as between the atoms. Most metals' empty p shells aren't projected on, so their neighbours' counts and shares take in part of that weight.", "The d shells of Y and Ac are wide enough to take in part of the neighbours' states, so their weight in the filled states can be too high.", "The f shell of Ac is empty in the free atom, so its count is mixed in from other states, and its weight in the filled states depends much on the projection.", "These states are calculated without spin–orbit coupling, which would split In 5p and Te 5p."], "caution": "The crystal's structure or ground state is in some doubt; see the notes after the results.", "structure": {"cell": {"a": 7.82, "b": 13.492, "c": 8.409, "beta": 107.95}, "sites": [["Y", "4g", 0, 0.1673, 0], ["In", "2c", 0, 0, 0.5], ["In", "4h", 0, 0.3384, 0.5], ["Ac", "2b", 0, 0.5, 0], ["Te", "4i", 0.2205, 0, 0.2216], ["Te", "8j", 0.2472, 0.1765, 0.7714]], "relaxed_in": "r²SCAN+rVV10", "starting_structure": "a calculated one from the Alexandria database"}, "values": {"filled_shells": {"Y 4d": {"electrons_per_atom": 1.8, "centre_eV": null, "lower_mark_eV": null, "upper_mark_eV": -1.7}, "In 5s": {"electrons_per_atom": 1.9, "centre_eV": -4.15, "lower_mark_eV": -6.0, "upper_mark_eV": -1.4}, "In 5p": {"electrons_per_atom": 1.1, "centre_eV": null, "lower_mark_eV": null, "upper_mark_eV": -2.6}, "Ac 6d": {"electrons_per_atom": 1.9, "centre_eV": null, "lower_mark_eV": null, "upper_mark_eV": -1.8}, "Ac 5f": {"electrons_per_atom": 0.4, "centre_eV": -4.08, "lower_mark_eV": -11.2, "upper_mark_eV": -1.8}, "Te 5s": {"electrons_per_atom": 1.7, "centre_eV": -11.67, "lower_mark_eV": -12.1, "upper_mark_eV": -10.4}, "Te 5p": {"electrons_per_atom": 4.5, "centre_eV": -3.24, "lower_mark_eV": -5.1, "upper_mark_eV": -1.9}}, "shares_within_0.3_eV_of_the_valence_band_top_percent": {"Te 5p": 56, "In 5s": 32, "Te 5s": 3, "Y 4d": 3, "In 5p": 2, "Ac 5f": 2, "Ac 6d": 1, "the rest": 1}, "shares_within_0.3_eV_of_the_conduction_band_bottom_percent": {"Y 4d": 51, "Ac 6d": 26, "Te 5p": 9, "In 5p": 2, "In 5s": 1, "Te 5s": 1, "Ac 5f": 1, "the rest": 9}, "shares_of_the_highest_filled_state_percent": {"Te 5p": 60, "In 5s": 33, "Ac 5f": 3, "Te 5s": 2, "In 5p": 1, "the rest": 1}, "shares_of_the_lowest_empty_state_percent": {"Y 4d": 50, "Ac 6d": 27, "Te 5p": 8, "In 5p": 2, "Te 5s": 1, "In 5s": 1, "the rest": 10}}, "ground_state": {"method": "r²SCAN+rVV10", "program": "our DFT code", "energy_above_hull_meV_per_atom": 58, "magnetic_order": "none"}, "notes_on_the_results": {"notes": ["Part of Y 4d lies far down, among the s bands, which pull its lower mark down to −9.8 eV, and can pull its centre too, which comes out at −3.57 eV, so neither is given as a value.", "Part of In 5p lies far down, among the s bands, which pull its lower mark down to −11.7 eV, and can pull its centre too, which comes out at −4.96 eV, so neither is given as a value.", "Part of Ac 6d lies far down, among the s bands, which pull its lower mark down to −11.7 eV, and can pull its centre too, which comes out at −4.29 eV, so neither is given as a value.", "Energies are from the valence-band top, and states are counted down to −12 eV, or −17 for Y 4d, In 5s, In 5p, Ac 6d, Te 5s and Te 5p. A shell may have gaps between its marks, so its centre is a mean and needn't be a level. Weight in a distant band can pull a mark far out, and the centre too.", "The remaining notes are on the crystal's structure and ground state.", "In r²SCAN+rVV10, a gap as narrow as this crystal's is often half the real one, or less."]}, "run_times": {"this_property": ["Our DFT code, r²SCAN+rVV10 single point with density of states (12 atoms, 100 k-points, 567-point k-mesh for the density of states): 2.0 min on 16 vCPUs (Intel Xeon)."]}}